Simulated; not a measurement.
{"formula": "SrS2O6", "space_group": "R3", "property": "Bader charges", "method": {"name": "r²SCAN+rVV10, with Bader's analysis of the density", "program": "our DFT code", "known_error": "In our tests on over 100 crystals, our DFT code's and VASP's mean charges of an element differed by 0.01 e in the median, and by about 0.3 e at most, in perchlorates, where our DFT code's match a calculation with all the electrons."}, "notes": ["A Bader charge is not an oxidation state: in a salt it's usually smaller, and in an alloy it also counts how the atoms share the space.", "Our own script averages the atoms' charges, and gives any maximum of the density on a bond between two like atoms of a non-metal or metalloid to those atoms.", "The remaining notes are on the crystal's structure and ground state.", "The gap in r²SCAN+rVV10 is typically 20 to 30% too narrow, by our tests."], "structure": {"cell": {"a": 5.883, "c": 16.484}, "sites": [["Sr", "3a", 0, 0, 0], ["S", "3a", 0, 0, 0.2676], ["S", "3a", 0, 0, 0.3981], ["O", "9b", 0.1297, 0.4009, 0.0859], ["O", "9b", 0.1393, 0.7419, 0.9128]], "relaxed_in": "r²SCAN+rVV10", "starting_structure": "a calculated one from the Alexandria database"}, "values": {"mean_charges_e": {"Sr": 1.73, "S": 3.3, "O": -1.39}, "mean_basin_volumes_Å3": {"Sr": 18.6, "S": 5.6, "O": 18.8}}, "ground_state": {"method": "r²SCAN+rVV10", "program": "our DFT code", "energy_above_hull_meV_per_atom": 138, "magnetic_order": "none"}, "notes_on_the_results": {"notes": ["The basins leave out 14% of the cell, where the density is under 0.001 electrons per bohr³."]}, "run_times": {"this_property": ["Our DFT code, r²SCAN+rVV10 single point with Bader charges (9 atoms, 245 k-points): 27 s on 4 vCPUs (AMD EPYC)."]}}